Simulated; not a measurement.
{"material": "amorphous Ge₄₇Se₃₀Te₂₃", "nominal_atomic_percent": {"Ge": 47.0, "Se": 30.0, "Te": 23.0}, "how_its_cells_were_made": "A learned potential (a NEP) cooled 6 melts of about 100 atoms (starting temperature 1200 K) at 0.7 K/ps, under 0.3 GPa, and another, PET-MAD, annealed them. VASP, in r²SCAN+rVV10 without spin, then relaxed each glass's atoms and volume at 0 K. The melts were cooled under a load, which was chosen to bring six trial glasses near their measured densities. So fast a quench leaves more disorder than a real glass has, and the composition may really crystallise or unmix.", "cell": "Number 5 of 6. One cell's values scatter about the glass's.", "atoms_in_the_cell": {"Ge": 47, "Se": 30, "Te": 23}, "structure": {"method": "A learned potential's quench, last relaxed in r²SCAN+rVV10 by our DFT code.", "cubic_cell_side_angstrom": 14.117, "positions_angstrom": {"Ge": [[0.64, 1.9, 4.34], [10.79, 1.72, 7.92], [0.63, 12.17, 10.53], [1.52, 7.83, 6.78], [6.89, 10.59, 1.66], [12.87, 9.15, 12.26], [10.13, 0.21, 11.0], [11.21, 12.81, 9.3], [4.36, 6.8, 12.69], [8.13, 4.83, 12.19], [0.49, 5.21, 3.53], [1.95, 5.23, 6.88], [4.93, 2.9, 7.16], [8.73, 1.67, 5.03], [5.02, 4.4, 1.96], [10.21, 7.57, 2.14], [6.16, 4.15, 10.72], [1.93, 13.63, 7.05], [9.81, 3.64, 1.82], [6.88, 0.7, 9.14], [3.55, 11.49, 9.71], [11.53, 5.7, 7.92], [2.92, 12.91, 3.48], [4.81, 10.15, 11.45], [6.24, 1.0, 13.7], [11.64, 1.8, 12.18], [11.75, 8.96, 8.67], [8.13, 13.67, 12.35], [12.03, 3.98, 11.01], [6.64, 6.37, 2.23], [12.02, 0.75, 1.35], [10.93, 12.28, 6.72], [5.57, 0.78, 5.61], [12.71, 11.52, 1.0], [1.14, 3.59, 14.04], [13.92, 9.25, 4.0], [7.99, 8.64, 4.88], [13.31, 4.5, 1.4], [2.47, 3.45, 11.19], [4.85, 10.53, 5.79], [6.83, 6.97, 12.56], [2.72, 12.61, 13.97], [13.66, 12.72, 4.36], [10.59, 9.2, 5.65], [8.48, 12.08, 4.9], [7.73, 14.02, 1.79], [5.86, 6.74, 6.19]], "Se": [[12.24, 2.84, 2.82], [7.58, 7.91, 0.53], [0.67, 13.84, 2.57], [12.65, 10.37, 6.96], [1.44, 10.54, 9.0], [13.38, 13.83, 9.64], [3.99, 5.44, 10.68], [6.69, 2.56, 4.21], [14.08, 4.35, 5.75], [3.07, 8.71, 12.19], [12.52, 14.08, 5.94], [8.97, 10.03, 3.03], [9.81, 8.0, 7.73], [7.23, 10.5, 6.53], [12.0, 11.28, 3.49], [7.31, 12.66, 10.33], [9.01, 2.02, 9.83], [11.45, 9.5, 0.19], [1.95, 3.36, 2.81], [1.49, 11.68, 5.37], [13.32, 7.23, 8.95], [2.64, 13.4, 10.9], [10.13, 3.25, 6.08], [12.65, 3.28, 8.78], [9.71, 0.35, 3.25], [2.87, 1.04, 5.28], [6.4, 12.66, 3.38], [8.07, 0.01, 6.62], [0.26, 11.15, 12.61], [10.13, 1.74, 14.05]], "Te": [[8.95, 12.08, 0.21], [2.0, 7.3, 4.08], [4.53, 12.71, 7.59], [0.4, 9.42, 1.32], [13.88, 1.2, 13.37], [2.94, 10.54, 1.84], [3.91, 0.78, 0.95], [6.97, 8.84, 10.75], [3.19, 5.97, 0.68], [4.13, 8.43, 7.53], [2.42, 3.01, 8.41], [5.22, 11.92, 13.29], [6.85, 4.41, 8.22], [11.14, 5.53, 0.29], [4.13, 4.77, 5.35], [6.96, 3.54, 0.28], [10.24, 5.82, 10.38], [0.18, 5.12, 11.8], [8.72, 5.74, 3.7], [5.22, 1.73, 11.19], [12.0, 7.3, 4.29], [10.93, 10.46, 10.67], [5.52, 8.28, 3.74]]}}, "density": {"method": "The volume that VASP's r²SCAN+rVV10 gave after the learned potential's quench.", "known_error": "It was about 4% under the measured density in 32 chalcogenide glasses and films.", "g_per_cm3": 5.15}, "thermal_conductivity": {"method": "Calculated by the harmonic theory of Allen and Feldman, in r²SCAN+rVV10 without spin, by our plane-wave PAW DFT code. That relaxed the cell's atoms again at its volume, to 0.003 eV/Å, and found its force constants by perturbation theory, at 300 eV and Γ. They were interpolated to 4×4×4 wavevectors. The long-ranged forces of the Born charges are left out in this cell, where the filled and empty levels at that k-point, which may be a defect's, lie within 0.5 eV, and the levels there are smeared by 0.05 eV. A mode's diffusivity sums its couplings to the others by the heat flux, and we gave that sum's delta function a Gaussian's standard deviation of 0.37 meV, which is four spacings of the lower half of the modes. The modes have Bose–Einstein statistics, and the structure is frozen at every temperature. Anharmonicity, the long free paths of sound waves, any electrons' heat and a film's interfaces are left out.", "known_error": "It usually reads low, and it failed its check on changes. For about 35 chalcogenide glasses and films at room temperature, it gave a median of about 0.75 of the measured value, and 0.6 to 1.15 for eight in ten. Most bulk selenides read about 0.7, as did Ge₂Sb₂Te₅, the best-measured film, while one laboratory's films and two Te-rich glasses mostly read high. It followed the changes among bulk Ge–Ga–Se glasses, but among like tellurides it did worse than assuming none. Other temperatures are unchecked, and many such glasses soften or crystallise below 600 K.", "at_300_k_w_per_m_k": 0.181, "along_x_y_and_z_at_300_k_w_per_m_k": [0.169, 0.17, 0.203], "by_temperature_w_per_m_k": {"100 K": 0.164, "150 K": 0.174, "200 K": 0.178, "250 K": 0.18, "300 K": 0.181, "400 K": 0.182, "500 K": 0.182, "600 K": 0.183}}, "run_times": ["r²SCAN+rVV10 relaxation, perturbation theory and Allen–Feldman sums in our DFT code (100 atoms): 853 s on 16 vCPUs (AMD EPYC)."]}